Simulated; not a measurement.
{"formula": "BaNi", "space_group": "R-3m", "property": "magnetic moments under pressure", "method": {"name": "r²SCAN+rVV10, from cells of slightly less and more volume with the shape and atoms relaxed, at 0 K", "program": "dft", "known_error": "In our tests of r²SCAN on three strongly magnetic metals, the net moment's fall with pressure was within 12% of the measured one in two of them, but three times too small in YFe₂, and in 29 crystals whose d ln m/d ln V was 1 or more, another meta-GGA found no magnetic order in half, and typically differed by a factor of two in the rest."}, "notes": ["Its molecules, chains or layers are only weakly bound to one another, so the modulus, and any slope per GPa, is rough."], "caution": "The crystal's structure or ground state is in some doubt; see the notes after the results.", "structure": {"cell": {"a": 4.182, "c": 25.292}, "sites": [["Ba", "6c", 0, 0, 0.0816], ["Ni", "6c", 0, 0, 0.3332]], "relaxed_in": "r²SCAN+rVV10", "starting_structure": "a calculated one from the Alexandria database"}, "values": {"log_moment_slope_with_log_volume": 1.33, "hydrostatic_bulk_modulus_GPa": 20.9}, "ground_state": {"method": "r²SCAN+rVV10", "program": "dft", "energy_above_hull_meV_per_atom": 39, "magnetic_order": "antiferromagnetic", "kind_of_order_is_decided_in_this_method": false}, "notes_on_the_results": {"notes": ["With 2% less and more volume (steps of 0.02 in ln V), and the shape and atoms relaxed, in the same magnetic order, the pressure changes by +0.44 and −0.39 GPa, which is a bulk modulus of 20.9 GPa. Each 1% of volume changes a by 0.23% and c by 0.54%.", "The integral of the spin density's size, which is 0.25 μB per atom, changes by −2.80% when squeezed and by +2.52% when stretched, so d ln m/d ln V is 1.33.", "The remaining notes are on the crystal's structure and ground state.", "The magnetic order is undecided, since the lowest states are too close to rank with confidence. DFT often gives a metal weak moments that the real one lacks, so this one's may not be real."]}, "run_times": {"this_property": ["r²SCAN+rVV10 relaxation in a fixed cell, 5 runs (8 atoms, 361 k-points, spin-polarised): from 9 s to 24 s (both of those: 3 steps) on 16 vCPUs, summing to 75 s."]}}